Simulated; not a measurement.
{"formula": "YScNi2", "space_group": "Amm2", "property": "Bader charges", "method": {"name": "r²SCAN, with Bader's analysis of the density", "program": "our DFT code", "known_error": "In our tests on over 100 crystals, our DFT code's and VASP's mean charges of an element differed by 0.01 e in the median, and by about 0.3 e at most, in perchlorates, where our DFT code's match a calculation with all the electrons."}, "notes": ["A Bader charge is not an oxidation state: in a salt it's usually smaller, and in an alloy it also counts how the atoms share the space.", "Our own script averages the atoms' charges, and gives any maximum of the density on a bond between two like atoms of a non-metal or metalloid to those atoms.", "Electrons between the atoms, as in an electride, count as an atom's unless the density has a maximum there."], "values": {"mean_charges_e": {"Y": 1.49, "Sc": 1.46, "Ni": -1.48}, "mean_basin_volumes_Å3": {"Y": 16.1, "Sc": 12.4, "Ni": 22.2}}, "structure": {"cell": {"a": 4.094, "b": 3.602, "c": 9.893}, "sites": [["Y", "2a", 0, 0, 0], ["Sc", "2b", 0.5, 0, 0.2796], ["Ni", "2a", 0, 0, 0.7202], ["Ni", "2b", 0.5, 0, 0.5797]], "relaxed_in": "r²SCAN", "starting_structure": "a calculated one from the Alexandria database"}, "ground_state": {"method": "r²SCAN", "program": "our DFT code", "energy_above_hull_meV_per_atom": 38, "magnetic_order": "none"}, "run_times": {"this_property": ["Our DFT code, r²SCAN single point with Bader charges (4 atoms, 3,024 k-points): 49 s on 4 vCPUs (AMD EPYC)."]}}